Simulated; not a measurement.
{"formula": "YRh4Ga6", "space_group": "P-6m2", "property": "Bader charges", "method": {"name": "r²SCAN, with Bader's analysis of the density", "program": "our DFT code", "known_error": "In our tests on over 100 crystals, our DFT code's and VASP's mean charges of an element differed by 0.01 e in the median, and by about 0.3 e at most, in perchlorates, where our DFT code's match a calculation with all the electrons."}, "notes": ["Sites are numbered by element in the order of the structure's list, and are given only where an element's atoms differ by 0.05 e or more.", "A Bader charge is not an oxidation state: in a salt it's usually smaller, and in an alloy it also counts how the atoms share the space.", "Our own script averages the atoms' charges, and gives any maximum of the density on a bond between two like atoms of a non-metal or metalloid to those atoms.", "Electrons between the atoms, as in an electride, count as an atom's unless the density has a maximum there."], "structure": {"cell": {"a": 7.313, "c": 3.829}, "sites": [["Y", "1a", 0, 0, 0], ["Rh", "1c", "1/3", "2/3", 0], ["Rh", "3k", 0.7973, 0.2027, 0.5], ["Ga", "3j", 0.5335, 0.4665, 0], ["Ga", "3k", 0.1941, 0.8059, 0.5]], "relaxed_in": "r²SCAN", "starting_structure": "a calculated one from the Alexandria database"}, "values": {"mean_charges_e": {"Y": 1.78, "Rh": -1.02, "Ga": 0.38}, "charges_of_unlike_sites_e": {"Rh1": -1.11, "Rh2": -0.98, "Ga1": 0.5, "Ga2": 0.26}, "mean_basin_volumes_Å3": {"Y": 15.7, "Rh": 19.5, "Ga": 13.9}}, "ground_state": {"method": "r²SCAN", "program": "our DFT code", "energy_above_hull_meV_per_atom": 98, "magnetic_order": "none"}, "run_times": {"this_property": ["Our DFT code, r²SCAN single point with Bader charges (11 atoms, 637 k-points): 68 s on 4 vCPUs (Intel Xeon)."]}}